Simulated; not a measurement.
{"formula": "CrFe2Ni", "space_group": "I-4m2", "property": "electric field gradients and quadrupole couplings", "method": {"name": "r²SCAN", "program": "our DFT code", "known_error": "In our tests on 74 crystals, none a known magnet or with a U, 83 quadrupole couplings lay typically 10% from the measured ones, but small ones can be far off, and in four salts with nearly degenerate d orbitals Fe's Mössbauer splittings were mostly 1.6 to 3 times too large."}, "notes": ["The gradients are for atoms at rest. Vzz is the tensor's principal value of largest size. A coupling is the size of eQVzz/h, for the isotope's tabulated quadrupole moment Q (Stone, IAEA, INDC(NDS)-0833, 2021). A site's number counts its element's sites in the structure's order.", "The gradient at Ni is less sure than the known error says. In our repeats of gradients over 0.3 × 10²¹ V/m² that passed our other checks, our DFT code's and VASP's sizes differed by over a quarter at 17 of 48 sites of Ni and 12 of 44 of Ir, against 4% of all others.", "The gradients are those of the magnetic state, whose order, uneven filling of the orbitals or slight distortion can give a site a gradient or an asymmetry that the structure's symmetry forbids. Where it makes a site's atoms differ, the largest is given. An NQR line leaves out the hyperfine field of that order, which would split it.", "The remaining notes are on the crystal's structure and ground state.", "r²SCAN puts the magnetic metals Cr, Fe and Co too low in energy beside many of their compounds, so one that has been made can seem unstable, most of all where that element is among its competing phases.", "r²SCAN can give a metal moments that are too large, or that the real one lacks, and can choose the wrong order."], "caution": "Some of these results are doubtful; see the notes after them.", "structure": {"cell": {"a": 3.555, "c": 7.41}, "sites": [["Cr", "2a", 0, 0, 0], ["Fe", "2b", 0, 0, 0.5], ["Fe", "2c", 0, 0.5, 0.25], ["Ni", "2d", 0, 0.5, 0.75]], "relaxed_in": "r²SCAN", "starting_structure": "a calculated one from the Alexandria database"}, "values": {"sites": {"Cr": {"Vzz_1e21_V_per_m2": -0.87, "asymmetry": 0.0, "Vzz_axis": "along c", "isotope": "53Cr", "quadrupole_coupling_size_MHz": 3.16, "highest_NQR_line_MHz": 1.58}, "Fe1": {"Vzz_1e21_V_per_m2": -3.59, "asymmetry": 0.0}, "Fe2": {"Vzz_1e21_V_per_m2": -4.15, "asymmetry": 0.0}, "Ni": {"Vzz_1e21_V_per_m2": -1.03, "asymmetry": 0.0, "isotope": "61Ni", "quadrupole_coupling_size_MHz": 4.04, "highest_NQR_line_MHz": 2.02}}}, "ground_state": {"method": "r²SCAN", "program": "our DFT code", "energy_above_hull_meV_per_atom": 141, "magnetic_order": "ferrimagnetic"}, "notes_on_the_results": {"notes": ["By Löwdin's projections, Cr's d orbitals hold 5.12 electrons, and dxy + dx²−y² − (dxz + dyz)/2 − dz² is −0.06, with z along the axis of Vzz. These counts move charge from anions to cations, so they compare only between sites with like neighbours, and to about 0.03 electron. A positive imbalance makes Vzz more positive, but uneven p orbitals, which aren't counted, often outweigh it.", "At Fe1, Fe2 and Ni, a coarser mesh of k-points may change the gradient by up to a quarter, or by 0.04 × 10²¹ V/m² where it is small.", "The remaining notes are on the crystal's structure and ground state.", "Another structure of this formula, one from Alexandria in space group I4/mmm, lies 51 meV per atom below the crystal."]}, "run_times": {"this_property": ["Our DFT code, r²SCAN single point with electric field gradients, 2 runs (4 atoms, spin-polarised): 88 s (8,192 k-points) and 95 s (21,296 k-points) on 16 vCPUs.", "Our DFT code, r²SCAN single point (4 atoms, 4,500 k-points, spin-polarised): 1.8 min on 4 vCPUs (AMD EPYC).", "Together these used 56 vCPU-minutes."]}}